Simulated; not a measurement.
{"formula": "RbPb2F5", "space_group": "Immm", "property": "orbital make-up of the electronic states", "method": {"name": "r²SCAN, with Löwdin's projections of the states", "program": "our DFT code", "known_error": "In our tests on 61 crystals, our DFT code and VASP agreed within 0.05 eV on a centre and 1 point on a share nine times in ten, but another choice of orbitals often changes a share by 10 to 60% of itself, and typically moves a centre by 0.1 eV, or by 0.3 for an early metal's d and 0.7 for a metal's p."}, "notes": ["Our DFT code projects the states on free atoms' orbitals, made orthogonal by Löwdin's method, and our own script averages over energy, so counts and shares are approximate.", "A shell's centre is the mean energy of the middle 80% of its filled states, over all its element's atoms, and its marks are the means around their 10% and 90% points. Its count includes its share of the bonds, so a formally empty shell has one too.", "What a shell has below the lowest energy that is counted, as in the 2s bands of N, O and F, is left out, so its count can be short.", "Energies are from the valence-band top, and states are counted down to −12 eV, or −17 for Rb 4p and Pb 6s. A shell may have gaps between its marks, so its centre is a mean and needn't be a level. Weight in a distant band can pull a mark far out, and the centre too.", "The shares of the highest filled and the lowest empty state are means over any states that are degenerate with them. Those within 0.3 eV can differ, since a flatter band nearby can outweigh that state.", "The rest of the states lies in shells that aren't named, such as most elements' outer s, or in no orbital, as between the atoms. Most metals' empty p shells aren't projected on, so their neighbours' counts and shares take in part of that weight.", "These states are calculated without spin–orbit coupling, which would split Pb 6p and Rb 4p.", "The remaining notes are on the crystal's structure and ground state.", "Without spin–orbit coupling, the gap in r²SCAN of a halide of Tl or Pb is typically about 10% too narrow.", "With spin–orbit coupling a gap in r²SCAN is usually too narrow, so it needn't be nearer the real one than the gap without."], "structure": {"cell": {"a": 3.695, "b": 6.33, "c": 12.771}, "sites": [["Rb", "2a", 0, 0, 0], ["Pb", "4j", 0.5, 0, 0.3207], ["F", "2d", 0.5, 0, 0.5], ["F", "8l", 0, 0.2579, 0.3514]], "relaxed_in": "r²SCAN", "starting_structure": "a calculated one from the Alexandria database"}, "values": {"filled_shells": {"Rb 4p": {"electrons_per_atom": 6.0, "centre_eV": -8.93, "lower_mark_eV": -9.1, "upper_mark_eV": -8.7}, "Pb 6s": {"electrons_per_atom": 1.9, "centre_eV": -4.66, "lower_mark_eV": -6.9, "upper_mark_eV": -0.2}, "Pb 6p": {"electrons_per_atom": 0.7, "centre_eV": -3.37, "lower_mark_eV": -4.4, "upper_mark_eV": -2.3}, "F 2p": {"electrons_per_atom": 5.7, "centre_eV": -2.62, "lower_mark_eV": -4.0, "upper_mark_eV": -1.4}}, "shares_within_0.3_eV_of_the_valence_band_top_percent": {"F 2p": 61, "Pb 6s": 35, "Pb 6p": 3, "the rest": 1}, "shares_within_0.3_eV_of_the_conduction_band_bottom_percent": {"Pb 6p": 71, "F 2p": 10, "Pb 6s": 1, "the rest": 18}, "shares_of_the_highest_filled_state_percent": {"F 2p": 57, "Pb 6s": 38, "Pb 6p": 3, "the rest": 1}, "shares_of_the_lowest_empty_state_percent": {"Pb 6p": 65, "F 2p": 9, "the rest": 26}}, "ground_state": {"method": "r²SCAN", "program": "our DFT code", "energy_above_hull_meV_per_atom": 45, "magnetic_order": "none"}, "notes_on_the_results": {"notes": ["The highest energy at which Rb 4p holds most of the states is −8.54 eV, and the next band begins 1.50 eV above that."]}, "run_times": {"this_property": ["Our DFT code, r²SCAN single point with density of states (8 atoms, 7×7×7 k-mesh, 16×16×16 k-mesh for the density of states): 25 s on 16 vCPUs (Intel Xeon)."]}}